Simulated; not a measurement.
{"formula": "Ag2MnGeTe4", "space_group": "Pmn2_1", "property": "relaxed structure and formation energy", "method": {"name": "r²SCAN+rVV10", "program": "dft"}, "notes": ["A learned potential took the relaxation's first steps, and DFT finished it. No distortion of lower symmetry was looked for, except any that an order of spins or orbitals brings, so the crystal may be unstable against one.", "The values with spin–orbit coupling rest on a further run, with no atom moved and the spins started along c. All the others leave it out.", "The hull is built from a list of measured and predicted phases of these elements, in the same method. Most of those were relaxed by a learned potential and then loosely by DFT, which in a few left the potential's cell as it was.", "In our tests the cohesive energies of 22 transition metals missed by 0.4 eV per atom on average, and a compound carries its elements' errors in proportion.", "A label such as Te1 counts that element's sites, in the structure's order.", "Its gap is called direct or indirect in the zone of the magnetic cell, which is twice as large as the crystal's primitive cell and folds its bands.", "Without a U, the gap in r²SCAN+rVV10 of a compound with moments on an open d shell can be several times too narrow.", "r²SCAN+rVV10 can choose the wrong magnetic order, or give one to a crystal that really has none."], "caution": "Some of these results are doubtful; see the notes after them.", "structure": {"cell": {"a": 8.718, "b": 7.702, "c": 7.315}, "sites": [["Ag", "4b", 0.2451, 0.1793, 0], ["Mn", "2a", 0, 0.3468, 0.4777], ["Ge", "2a", 0, 0.6669, 0.984], ["Te", "2a", 0, 0.3556, 0.8507], ["Te", "2a", 0, 0.6714, 0.3403], ["Te", "4b", 0.243, 0.8368, 0.874]], "relaxed_in": "r²SCAN+rVV10", "before_relaxation": {"source": "a calculated one from the Alexandria database", "space_group": "Pmn2_1", "cell": {"a": 8.798, "b": 7.808, "c": 7.381}, "sites": [["Ag", "4b", 0.2461, 0.1773, 0], ["Mn", "2a", 0, 0.3453, 0.4803], ["Ge", "2a", 0, 0.6642, 0.9857], ["Te", "2a", 0, 0.3517, 0.8484], ["Te", "2a", 0, 0.6652, 0.3461], ["Te", "4b", 0.2466, 0.8346, 0.8763]]}}, "values": {"formation_energy_eV_per_atom": -0.171, "energy_above_hull_meV_per_atom": 31, "cohesive_energy_eV_per_atom": 3.16, "band_gap_eV": 0.49, "gap_is_direct": true, "least_direct_gap_eV": 0.49, "density_g_per_cm3": 5.77, "volume_Å3_per_atom": 30.7, "magnetic_order": "antiferromagnetic", "kind_of_order_is_decided_in_this_method": true, "net_moment_μB_per_formula_unit": 0.0, "formation_energy_with_spin_orbit_eV_per_atom": -0.165, "band_gap_with_spin_orbit_eV": 0.39, "dimensions_of_bonding": 3, "is_polar": true, "nearest_neighbours_Å": {"Ge–Te": 2.59, "Mn–Te": 2.69, "Ag–Te": 2.74}, "neighbours": {"Ag": "4 Te (1 at 2.74, 2 at 2.76 and 1 at 2.79 Å) [AgTe₄ tetrahedron, angles 105 to 117°]", "Mn": "4 Te (1 at 2.69, 1 at 2.73 and 2 at 2.76 Å) [MnTe₄ tetrahedron]", "Ge": "4 Te (1 at 2.59, 1 at 2.61 and 2 at 2.62 Å) [GeTe₄ tetrahedron]", "Te1": "1 Ge at 2.59 Å, 1 Mn at 2.73 Å and 2 Ag at 2.76 Å", "Te2": "1 Ge at 2.61 Å, 1 Mn at 2.69 Å and 2 Ag at 2.76 Å", "Te3": "1 Ge at 2.62 Å, 2 Ag at 2.74 and 2.79 Å and 1 Mn at 2.76 Å"}, "lowest_mixture_of_other_formulas": [{"formula": "Ag2Te", "space_group": "P2_1/c", "share_of_atoms": 0.375, "formation_energy_eV_per_atom": -0.081, "structure_is_from": "the Materials Project"}, {"formula": "MnTe2", "space_group": "P-3m1", "share_of_atoms": 0.375, "formation_energy_eV_per_atom": -0.41, "structure_is_by_analogy": true}, {"formula": "GeTe", "space_group": "R-3m", "share_of_atoms": 0.25, "formation_energy_eV_per_atom": -0.069, "structure_is_from": "Alexandria"}], "energy_above_that_mixture_meV_per_atom": 31}, "notes_on_the_results": {"notes": ["Through its 4 Te, Ag shares corners with 4 Ag (Ag–Te–Ag 102 to 112°), 4 Mn and 4 Ge. Through its 4 Te, Mn shares corners with 8 Ag and 4 Ge. Through its 4 Te, Ge shares corners with 8 Ag and 4 Mn.", "The formation energy is relative to fcc Ag, antiferromagnetic δ-Mn (lower in r²SCAN+rVV10 than its usual form), diamond Ge and trigonal Te.", "The MnTe₂ in the mixture lies 5 meV per atom below a measured form, which is in space group Pa-3 (COD 1011352).", "Another structure of this formula, one from the Materials Project in space group I-42m, lies 10 meV per atom above the crystal.", "Spin–orbit coupling changes the gap by at most a third, and on average narrows the direct gaps by under a third of the least one, so the bands are taken not to be inverted by it. Its band edges weren't searched for again with spin–orbit coupling, so its gap with that may be too wide."], "on_the_method": {"known_error": "On compounds with a large volume per atom in our tests, it missed measured formation enthalpies by 0.06 eV per atom and volumes by 1.7% on average. Its competing phases and elements may have used any of our builds. Put on one zero, their energies agreed within 0.13 meV per atom in nine of ten, but about one magnetic run in fifty ended in another state."}}, "run_times": {"relaxation_and_ground_state": ["The learned potential PET-OMat, first guess at the structure, which DFT may not use (16 atoms): 9 s on 4 vCPUs (AMD EPYC).", "r²SCAN+rVV10 single point, 2 runs (16 atoms, spin-polarised): 31 s (24 k-points) and 36 s (32 k-points, light settings) on 4 vCPUs (AMD EPYC).", "r²SCAN+rVV10 single point, 13 runs (spin-polarised): from 13 s (16 atoms, 36 k-points, light settings) to 56 s (32 atoms, 48 k-points) on 16 vCPUs (AMD EPYC), summing to 6.3 min.", "r²SCAN+rVV10 relaxation (16 atoms, 96 k-points, spin-polarised, 6 steps): 61 s on 16 vCPUs (AMD EPYC).", "r²SCAN+rVV10 single point with band energies, 3 runs (32 atoms, spin-polarised): from 47 s (16 k-points, bands at 13 k-points) to 4.2 min (48 k-points, bands at 76 k-points) on 16 vCPUs (AMD EPYC), summing to 7.1 min.", "r²SCAN+rVV10+SOC single point with band energies (32 atoms, 16 k-points, bands at 13 k-points): 2.9 min on 16 vCPUs (AMD EPYC).", "Together these used 4.7 vCPU-hours."]}}